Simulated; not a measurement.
{"series": "CHNCH* → CHNC* + H*, on the clean faces of conductors", "what_changes": "the face", "about": "These values are gathered from the members' own records, and the series may have further members that aren't given here. A pair of members is compared in the methods that have both. The methods disagree on it if two put it in opposite orders, each by more than any stated margin, and it's otherwise too close to tell if one is within that margin. Signs are counted likewise. A percentage is null where the mean size is within the margin. Agreement between methods doesn't show that they're right.", "quantities": [{"quantity": "the reaction's energy, in eV", "methods_and_checks": ["Plane-wave PAW DFT. rev-vdW-DF2 made the structures and vibrations, from starts that learned potentials proposed, and r²SCAN+rVV10, optB88-vdW and RPBE are single points on those structures. optB88-vdW is close kin to rev-vdW-DF2, so their agreement shows little, and RPBE has no dispersion, so it binds large fragments too weakly. A star marks what is adsorbed. Each fragment is alone in its cell on a clean face, where a film that grows is crowded and rough. Energies are electronic, with no zero-point energy unless they say so. Against 9 binding energies of H, O and small molecules on Ru, Rh and Ir, derived from measurements, the mean absolute error was 0.33 eV (29% of the mean size) in rev-vdW-DF2, 0.49 (43%) in r²SCAN+rVV10, 0.33 (29%) in optB88-vdW and 0.29 (25%) in RPBE. In rev-vdW-DF2, all of them were too strong. RPBE's error is mostly that of NH₃ and two alkanes, which it binds too weakly or not at all. In rev-vdW-DF2, 7 differences between them of over 0.2 eV (0.61 on average) were 25% off, and 100% had the right sign. So rev-vdW-DF2 missed our pass mark (0.2 eV and 25%, with differences under 50% off and 85% right in sign). Trends between faces are barely tested. No measured case had a halogen, a precursor or a large ligand, or was on Mo or a compound."], "members": [{"member": "Ir(111)", "rev-vdW-DF2": 0.07, "r²SCAN+rVV10": -0.03, "optB88-vdW": 0.14, "RPBE": 0.07}, {"member": "Pt(111)", "rev-vdW-DF2": 0.21, "r²SCAN+rVV10": 0.09, "optB88-vdW": 0.31, "RPBE": 0.3}], "agreement": {"margin": 0.05, "all methods but RPBE": {"on_each_member's_sign": {"agree": 1, "disagree": 0, "too_close_to_tell": 1}, "on_each_pair's_order": {"agree": 1, "disagree": 0}}, "all methods": {"on_each_member's_sign": {"agree": 1, "disagree": 0, "too_close_to_tell": 1}, "on_each_pair's_order": {"agree": 1, "disagree": 0}}, "r²SCAN+rVV10 against rev-vdW-DF2": {"on_each_member's_sign": {"agree": 1, "disagree": 0, "too_close_to_tell": 1}, "on_each_pair's_order": {"agree": 1, "disagree": 0}, "mean_difference": -0.11, "mean_absolute_difference_as_percent_of_the_mean_size": 78.6, "mean_absolute_difference_in_changes_between_members_as_percent_of_their_mean_size": 14.3}, "optB88-vdW against rev-vdW-DF2": {"on_each_member's_sign": {"agree": 2, "disagree": 0}, "on_each_pair's_order": {"agree": 1, "disagree": 0}, "mean_difference": 0.085, "mean_absolute_difference_as_percent_of_the_mean_size": 60.7, "mean_absolute_difference_in_changes_between_members_as_percent_of_their_mean_size": 21.4}, "RPBE against rev-vdW-DF2": {"on_each_member's_sign": {"agree": 2, "disagree": 0}, "on_each_pair's_order": {"agree": 1, "disagree": 0}, "mean_difference": 0.045, "mean_absolute_difference_as_percent_of_the_mean_size": 32.1, "mean_absolute_difference_in_changes_between_members_as_percent_of_their_mean_size": 64.3}}}, {"quantity": "the barrier, as the rise from the reactants to the highest of them, the top and the products, in eV", "methods_and_checks": ["Plane-wave PAW DFT. rev-vdW-DF2 made the structures and vibrations, from starts that learned potentials proposed, and r²SCAN+rVV10, optB88-vdW and RPBE are single points on those structures. optB88-vdW is close kin to rev-vdW-DF2, so their agreement shows little, and RPBE has no dispersion, so it binds large fragments too weakly. A star marks what is adsorbed. Each fragment is alone in its cell on a clean face, where a film that grows is crowded and rough. Energies are electronic, with no zero-point energy unless they say so. Against 15 barriers of small molecules on Ru, Rh, Ir and NiAl, derived from measurements (three are those of functionals that match molecular beams, one of them RPBE), the mean absolute error was 0.41 eV (46% of the mean size) in rev-vdW-DF2, 0.50 (55%) in r²SCAN+rVV10, 0.35 (39%) in optB88-vdW and 0.16 (18%) in RPBE. On average rev-vdW-DF2 put the 7 from the gas 0.56 eV (77%) too low, the 5 splittings on the surface 0.29 eV (31%) too low and the 3 recombinations 0.28 eV (22%) too high. In rev-vdW-DF2, 29 differences between them of over 0.2 eV (0.87 on average) were 58% off, and 86% had the right sign. So rev-vdW-DF2 missed our pass mark (0.2 eV and 25%, with differences under 50% off and 85% right in sign). RPBE met it. Trends between faces are barely tested. No measured case had a halogen, a precursor or a large ligand, or was on Mo or a silicide."], "members": [{"member": "Ir(111)", "rev-vdW-DF2": 0.66, "r²SCAN+rVV10": 0.62, "optB88-vdW": 0.73, "RPBE": 0.69}, {"member": "Pt(111)", "rev-vdW-DF2": 0.91, "r²SCAN+rVV10": 0.84, "optB88-vdW": 1.0, "RPBE": 0.99}], "agreement": {"margin": 0.05, "all methods but RPBE": {"on_each_member's_sign": {"agree": 2, "disagree": 0}, "on_each_pair's_order": {"agree": 1, "disagree": 0}}, "all methods": {"on_each_member's_sign": {"agree": 2, "disagree": 0}, "on_each_pair's_order": {"agree": 1, "disagree": 0}}, "r²SCAN+rVV10 against rev-vdW-DF2": {"on_each_member's_sign": {"agree": 2, "disagree": 0}, "on_each_pair's_order": {"agree": 1, "disagree": 0}, "mean_difference": -0.055, "mean_absolute_difference_as_percent_of_the_mean_size": 7.0, "mean_absolute_difference_in_changes_between_members_as_percent_of_their_mean_size": 12.0}, "optB88-vdW against rev-vdW-DF2": {"on_each_member's_sign": {"agree": 2, "disagree": 0}, "on_each_pair's_order": {"agree": 1, "disagree": 0}, "mean_difference": 0.08, "mean_absolute_difference_as_percent_of_the_mean_size": 10.2, "mean_absolute_difference_in_changes_between_members_as_percent_of_their_mean_size": 8.0}, "RPBE against rev-vdW-DF2": {"on_each_member's_sign": {"agree": 2, "disagree": 0}, "on_each_pair's_order": {"agree": 1, "disagree": 0}, "mean_difference": 0.055, "mean_absolute_difference_as_percent_of_the_mean_size": 7.0, "mean_absolute_difference_in_changes_between_members_as_percent_of_their_mean_size": 20.0}}}]}